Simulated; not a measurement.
{"material": "amorphous SiO₂/largely crystalline HfO₂ with an oxide layer of 75% La and 25% Tc", "family": "dipole layers between amorphous silica and largely crystalline hafnia", "design": {"dopant": "La", "codopant": "Tc", "share": 25}, "added_cations_1e14_per_cm2": {"La": 5.44, "Tc": 1.81}, "method": "Learned potentials made this structure. NEP89 quenched the two films, and PET-MAD relaxed them, and then, with every mass set to 25 u, melted the middle of the stack at 5000 K, held it at 3200 K for 4.5 ps, cooled it to 1400 K in 9 ps and then to 100 K, and relaxed it. r²SCAN at 500 eV (PAW, Γ point, dipole correction) then relaxed it for up to 12 steps, towards 0.12 eV/Å. Atoms tagged 0 stayed where the potentials put them, and those tagged 2 moved as one body. The undoped stacks' and crystalline oxides' values were calculated beforehand in the DFT code, with the same PAW files. A threshold shift is the vacuum step of a blank, which is the same stack with a layer of HfO₂, less this stack's. In trials with Tc alone, no chain of bonds joined the silica to the hafnia in 8 of 11 cells. The shift of such a cell is that of two separate faces with the oxide between them, and not of a bonded gate stack.", "check_against_measurements": "This method missed its check: for six elements, differences between mean shifts were 0.32 V off, where 0.25 was allowed and predicting no change gives 0.44. That supports a large change's direction, and not its size. The other quantities are unchecked. No measured shift was compared for Tc.", "limits": "There is no silicon channel, gate metal or fixed charge, and the layer was put at the interface by hand. The potentials have no explicit long-range electrostatics. PET-MAD's energies favour large dipoles more than r²SCAN's do, so it probably exaggerates differences between layers. The slab's free faces can set its gap. The melt's height is fixed by an assumed volume for each oxide, which the added thickness mostly repeats.", "note": "This is one small glass. Its step scatters from glass to glass by 0.6 to 1.2 V, depending on the layer, so only the mean of many is a prediction. A state's shares are as the DFT code divides it among the atoms, and another division would give other shares.", "zero_of_the_shifts": "The blank only adds HfO₂ to HfO₂, which should shift nothing, yet its vacuum step lies 0.26 ± 0.05 V from that of the stack with no layer, for an unknown cause. So the zero of these shifts is unsure by about that much, and those from the blank were mostly more negative than the measured ones.", "threshold_shift_of_all_cells_V": {"mean": -0.511, "standard_error": 0.071, "cells": 113, "mean_from_the_stack_with_no_layer": -0.247}, "r2SCAN": {"vacuum_step_hafnia_less_silica_eV": -1.012, "slab_gap_eV": 0.959, "highest_filled_state_shares": {"Si": 0.0, "O": 0.96, "Hf": 0.04, "La": 0.0, "Tc": 0.0}, "lowest_empty_state_shares": {"Si": 0.01, "O": 0.47, "Hf": 0.0, "La": 0.02, "Tc": 0.5}, "threshold_shift_V": -0.771, "largest_force_left_eV_per_angstrom": 0.148, "dopants": {"La": {"effective_coordination_number": 5.56, "oxygen_bond_angstrom": 2.416, "share_of_its_oxygens_on_Si": 0.43, "share_of_its_oxygens_on_Hf": 0.57}, "Tc": {"effective_coordination_number": 4.25, "oxygen_bond_angstrom": 1.757, "share_of_its_oxygens_on_Si": 0.33, "share_of_its_oxygens_on_Hf": 0.0}}, "Si_O_Si_bridges": 40, "oxygens_on_one_Si": 16, "O_O_bonds": 0}, "structure_from_the_learned_potentials": {"cell_angstrom": [10.5, 10.5, 30.0], "elements": "Si Si Si O O Si O Si O O O O O Si O Si O Si O O O Si O O Si O O O O O Si Si Si O Si Si O Si O O O O Si O Si O O O O O Si Si O O O Si Si O O O Si O O Si O O O O O O O O O O Hf O Hf Hf Hf O O Hf O O O O O O Hf Hf O Hf Hf O O Hf Hf O O Hf Hf Hf O O O Hf O Hf O Hf Hf O O O O O Hf O O Hf O O O O O O O O O O Hf O O O O O Hf O O Hf O O O Hf O O O O O La O O La O La O La O O O La Tc La O O O O Tc", "tags": "011111111000010101011101111100100011001111100111110000000001000010010111211122221121122112212122121221212111221211121122111121211211222121222221111111111111111111111111", "positions_angstrom": [[6.223, 4.49, 6.449], [5.539, 4.596, 9.342], [9.142, 1.866, 10.688], [5.6, 1.845, 12.775], [9.48, 6.682, 12.993], [2.563, 5.454, 9.729], [1.169, 4.817, 9.187], [9.593, 8.915, 17.345], [2.634, 5.194, 11.36], [4.187, 0.811, 5.798], [7.568, 8.087, 5.9], [6.368, 3.982, 7.977], [7.666, 4.291, 5.701], [4.64, 8.025, 15.936], [9.73, 7.758, 7.381], [1.813, 7.868, 17.412], [4.166, 2.169, 7.992], [0.442, 10.194, 11.642], [9.373, 4.705, 7.635], [10.384, 0.792, 10.578], [2.924, 4.807, 14.073], [6.435, 5.421, 16.31], [4.89, 8.663, 6.253], [2.321, 8.508, 18.868], [9.485, 7.533, 11.648], [6.086, 6.026, 9.963], [8.185, 7.231, 10.681], [6.54, 9.124, 10.356], [3.679, 10.112, 8.092], [10.27, 10.38, 7.109], [7.238, 10.278, 9.373], [9.988, 9.17, 8.123], [6.169, 7.696, 6.709], [6.127, 0.39, 8.274], [6.813, 7.528, 9.876], [4.912, 2.258, 11.382], [9.416, 6.224, 5.352], [9.2, 7.764, 5.846], [9.553, 3.199, 9.814], [1.715, 9.289, 11.12], [3.097, 7.673, 16.441], [0.22, 7.205, 10.602], [1.415, 8.135, 10.01], [8.571, 9.499, 8.8], [10.389, 3.931, 8.648], [4.73, 8.488, 14.397], [7.806, 1.105, 10.111], [8.83, 2.312, 12.176], [2.575, 7.081, 9.583], [1.416, 1.504, 16.421], [9.216, 4.729, 6.005], [3.746, 9.859, 6.472], [6.428, 7.874, 8.332], [5.076, 3.48, 5.843], [2.205, 9.547, 5.931], [0.645, 10.102, 5.775], [0.906, 2.618, 6.106], [0.977, 9.071, 8.743], [0.717, 1.18, 5.304], [3.924, 4.858, 9.055], [3.995, 2.358, 6.372], [5.842, 6.102, 6.411], [2.51, 2.918, 5.98], [4.596, 0.791, 8.755], [4.583, 1.024, 10.352], [0.59, 2.769, 7.726], [10.373, 3.712, 5.429], [9.717, 9.153, 11.97], [10.183, 8.895, 5.08], [5.017, 9.434, 16.663], [4.469, 1.582, 16.606], [5.603, 6.814, 16.411], [9.726, 4.765, 23.098], [6.505, 1.116, 18.959], [7.89, 4.945, 19.51], [0.983, 8.689, 21.058], [0.978, 0.63, 23.39], [6.226, 8.538, 24.487], [2.722, 3.292, 24.49], [6.226, 10.012, 23.098], [4.55, 0.943, 21.116], [9.771, 2.416, 20.771], [6.226, 2.04, 22.905], [7.956, 3.464, 21.041], [10.096, 0.723, 14.893], [4.474, 1.995, 24.863], [0.976, 2.0, 24.863], [4.406, 6.146, 21.326], [6.254, 2.234, 20.813], [9.726, 3.294, 24.49], [2.728, 10.015, 23.104], [9.714, 7.468, 20.822], [6.223, 3.29, 24.489], [3.358, 2.736, 11.771], [0.976, 7.248, 24.863], [9.729, 8.543, 24.492], [2.838, 2.218, 20.658], [2.726, 2.042, 22.904], [4.36, 8.549, 20.678], [4.476, 0.628, 23.389], [4.474, 5.877, 23.383], [8.015, 10.145, 19.489], [6.229, 7.288, 22.901], [0.999, 6.502, 17.494], [7.972, 1.995, 24.861], [0.943, 10.146, 19.701], [6.118, 6.132, 19.426], [0.784, 5.008, 19.084], [7.977, 7.245, 24.856], [0.975, 5.882, 23.387], [6.224, 7.634, 20.766], [0.972, 4.442, 24.916], [1.094, 3.418, 20.515], [9.55, 3.678, 15.183], [0.723, 9.088, 17.003], [4.475, 4.436, 24.911], [6.011, 2.486, 17.383], [0.95, 3.887, 17.478], [9.732, 2.044, 22.906], [2.727, 8.541, 24.49], [2.355, 2.326, 14.231], [6.207, 3.6, 19.184], [8.706, 10.267, 17.412], [7.921, 0.902, 21.188], [7.974, 4.438, 24.912], [7.965, 6.185, 21.247], [9.728, 10.015, 23.103], [9.583, 6.122, 19.305], [1.005, 0.939, 21.298], [6.225, 4.762, 23.098], [2.69, 7.366, 20.767], [8.089, 8.724, 21.031], [4.478, 7.243, 24.856], [2.725, 7.292, 22.903], [9.737, 7.294, 22.904], [8.95, 7.738, 16.531], [7.975, 5.877, 23.385], [0.915, 6.147, 21.199], [2.723, 4.764, 23.101], [7.976, 0.627, 23.39], [4.478, 9.685, 24.914], [7.975, 9.687, 24.915], [0.978, 9.69, 24.92], [4.524, 4.823, 19.74], [7.621, 5.092, 17.392], [9.752, 8.793, 19.063], [7.309, 2.079, 16.021], [2.378, 10.06, 14.905], [7.16, 5.277, 14.865], [9.66, 2.253, 16.99], [6.486, 8.908, 19.172], [1.072, 0.537, 12.853], [7.72, 3.128, 13.882], [5.272, 4.255, 16.586], [4.49, 10.051, 18.832], [4.518, 3.465, 21.196], [9.501, 5.987, 15.231], [9.44, 3.59, 19.061], [5.634, 3.483, 10.553], [3.494, 3.237, 18.874], [2.866, 3.446, 16.508], [1.303, 0.887, 14.706], [4.77, 0.205, 14.642], [2.492, 0.778, 19.223], [2.762, 5.816, 19.368], [0.706, 3.754, 12.623], [9.848, 0.943, 19.37], [2.353, 3.958, 12.701]]}, "structure_after_r2SCAN": {"cell_angstrom": [10.5, 10.5, 30.0], "elements": "Si Si Si O O Si O Si O O O O O Si O Si O Si O O O Si O O Si O O O O O Si Si Si O Si Si O Si O O O O Si O Si O O O O O Si Si O O O Si Si O O O Si O O Si O O O O O O O O O O Hf O Hf Hf Hf O O Hf O O O O O O Hf Hf O Hf Hf O O Hf Hf O O Hf Hf Hf O O O Hf O Hf O Hf Hf O O O O O Hf O O Hf O O O O O O O O O O Hf O O O O O Hf O O Hf O O O Hf O O O O O La O O La O La O La O O O La Tc La O O O O Tc", "tags": "011111111000010101011101111100100011001111100111110000000001000010010111211122221121122112212122121221212111221211121122111121211211222121222221111111111111111111111111", "positions_angstrom": [[6.223, 4.49, 6.449], [5.539, 4.644, 9.302], [9.126, 1.868, 10.627], [5.485, 2.055, 12.676], [9.48, 6.806, 12.986], [2.571, 5.478, 9.693], [1.17, 4.826, 9.18], [9.207, 9.32, 16.952], [2.652, 5.25, 11.326], [4.187, 0.811, 5.798], [7.568, 8.087, 5.9], [6.368, 3.982, 7.977], [7.666, 4.291, 5.701], [4.279, 8.345, 15.595], [9.73, 7.758, 7.381], [1.447, 8.304, 17.034], [4.166, 2.169, 7.992], [0.456, 10.275, 11.452], [9.373, 4.705, 7.635], [10.359, 0.801, 10.354], [2.439, 5.087, 13.925], [6.063, 5.741, 15.851], [4.89, 8.663, 6.253], [1.957, 8.971, 18.466], [9.511, 7.616, 11.625], [6.118, 6.04, 9.968], [8.22, 7.281, 10.659], [6.535, 9.138, 10.355], [3.679, 10.112, 8.092], [10.27, 10.38, 7.109], [7.236, 10.281, 9.362], [9.988, 9.17, 8.123], [6.169, 7.696, 6.709], [6.127, 0.39, 8.274], [6.829, 7.551, 9.872], [4.773, 2.359, 11.273], [9.416, 6.224, 5.352], [9.2, 7.764, 5.846], [9.51, 3.233, 9.798], [1.756, 9.351, 11.078], [2.72, 8.023, 16.064], [0.266, 7.242, 10.626], [1.452, 8.155, 10.001], [8.571, 9.499, 8.8], [10.389, 3.931, 8.648], [4.459, 8.849, 14.08], [7.775, 1.124, 10.084], [8.871, 2.245, 12.146], [2.595, 7.106, 9.542], [0.952, 1.939, 15.843], [9.216, 4.729, 6.005], [3.746, 9.859, 6.472], [6.428, 7.874, 8.332], [5.076, 3.48, 5.843], [2.205, 9.547, 5.931], [0.645, 10.102, 5.775], [0.906, 2.618, 6.106], [0.977, 9.071, 8.743], [0.717, 1.18, 5.304], [3.932, 4.906, 9.0], [3.995, 2.358, 6.372], [5.842, 6.102, 6.411], [2.51, 2.918, 5.98], [4.596, 0.791, 8.755], [4.553, 1.038, 10.343], [0.59, 2.769, 7.726], [10.373, 3.712, 5.429], [9.761, 9.252, 11.888], [10.183, 8.895, 5.08], [4.701, 9.687, 16.404], [4.165, 1.914, 16.392], [5.217, 7.106, 16.032], [9.328, 5.254, 22.688], [6.186, 1.57, 18.564], [7.485, 5.362, 19.118], [0.591, 9.142, 20.654], [0.579, 1.119, 22.98], [5.828, 9.027, 24.077], [2.324, 3.78, 24.08], [5.828, 10.501, 22.688], [4.148, 1.423, 20.675], [9.331, 2.835, 20.368], [5.827, 2.528, 22.495], [7.535, 3.941, 20.651], [9.978, 0.297, 14.468], [4.076, 2.484, 24.453], [0.578, 2.489, 24.453], [4.023, 6.62, 20.908], [5.842, 2.7, 20.417], [9.328, 3.782, 24.08], [2.329, 10.504, 22.694], [9.325, 7.889, 20.412], [5.825, 3.779, 24.079], [3.232, 2.853, 11.547], [0.578, 7.737, 24.453], [9.331, 9.031, 24.082], [2.405, 2.686, 20.269], [2.328, 2.531, 22.494], [3.973, 9.02, 20.291], [4.077, 1.117, 22.979], [4.075, 6.365, 22.973], [7.636, 10.575, 19.116], [5.831, 7.777, 22.491], [0.588, 6.963, 17.103], [7.574, 2.484, 24.451], [0.555, 10.592, 19.304], [5.74, 6.571, 19.011], [0.447, 5.429, 18.699], [7.579, 7.734, 24.446], [0.577, 6.37, 22.977], [5.84, 8.084, 20.362], [0.574, 4.931, 24.506], [0.644, 3.866, 20.106], [9.189, 3.883, 14.784], [0.348, 9.515, 16.636], [4.076, 4.925, 24.501], [5.715, 2.898, 16.983], [0.492, 4.378, 17.003], [9.334, 2.533, 22.496], [2.328, 9.029, 24.08], [2.292, 2.549, 13.881], [5.755, 4.039, 18.777], [8.333, 10.684, 16.979], [7.545, 1.378, 20.783], [7.576, 4.926, 24.502], [7.573, 6.652, 20.82], [9.33, 10.504, 22.693], [9.212, 6.484, 18.902], [0.613, 1.404, 20.884], [5.827, 5.251, 22.688], [2.304, 7.854, 20.374], [7.726, 9.185, 20.648], [4.079, 7.732, 24.446], [2.326, 7.78, 22.493], [9.338, 7.783, 22.494], [8.561, 8.129, 16.166], [7.576, 6.366, 22.975], [0.529, 6.607, 20.781], [2.324, 5.253, 22.691], [7.577, 1.115, 22.98], [4.08, 10.174, 24.504], [7.576, 10.176, 24.505], [0.58, 10.179, 24.51], [4.116, 5.301, 19.349], [7.232, 5.368, 16.958], [9.356, 9.202, 18.657], [6.88, 2.362, 15.525], [2.207, 10.283, 14.742], [6.841, 5.615, 14.448], [9.225, 2.613, 16.64], [6.105, 9.362, 18.802], [1.077, 0.849, 12.532], [7.473, 3.546, 13.377], [4.895, 4.577, 16.101], [4.102, 10.536, 18.473], [4.095, 3.936, 20.786], [9.303, 6.21, 15.228], [8.963, 3.927, 18.622], [5.622, 3.53, 10.504], [2.957, 3.777, 18.503], [2.517, 3.789, 16.172], [1.032, 0.929, 14.375], [4.912, 0.516, 14.479], [2.067, 1.264, 18.8], [2.363, 6.32, 18.959], [0.572, 3.879, 12.261], [9.46, 1.345, 18.97], [2.185, 3.989, 12.624]]}, "run_times": ["melt and quench of 2 cells with the learned potential PET-MAD, 64 runs (168 atoms): 2,134 to 11,784 s each on 4 vCPUs (AMD EPYC, Intel Xeon).", "r²SCAN relaxation, 128 runs (168 atoms): 155 to 1,141 s each on 16 vCPUs (AMD EPYC, Intel Xeon).", "HSE06 single point, 4 runs (168 atoms): 984 to 2,833 s each on 16 vCPUs (AMD EPYC, Intel Xeon)."]}